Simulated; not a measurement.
{"formula": "Ba3Bi2", "space_group": "P-3m1", "property": "electric field gradients and quadrupole couplings", "method": {"name": "r²SCAN+rVV10", "program": "dft", "known_error": "In our tests on 74 crystals, 83 quadrupole couplings of various elements lay typically 10% from the measured ones, and within 25% four times in five, though small ones can be far off."}, "notes": ["The gradients are for atoms at rest. Vzz is the tensor's principal value of largest size. A coupling is the size of eQVzz/h, for the isotope's tabulated quadrupole moment Q (Stone, IAEA, INDC(NDS)-0833, 2021, and for Bi arXiv:2503.19488). A site's number counts its element's sites in the structure's order. The gradients are calculated with harder PAW data than usual, which can change the gradients at elements other than Bi by about a tenth.", "Spin–orbit coupling is left out, which can move the gradients at and beside Bi. In our tests it moved some heavy elements' by next to nothing, and Bi's in Bi₂Se₃ by over half.", "The remaining notes are on the crystal's structure and ground state.", "The ground state's two gaps alone don't show whether spin–orbit coupling has inverted the bands.", "Without spin–orbit coupling, the gap in r²SCAN+rVV10 of a compound of Pb, Bi or Po can be far wider than the real one, as it is in PbTe and Bi₂Te₃.", "With spin–orbit coupling a gap in r²SCAN+rVV10 is usually too narrow, unless the bands are inverted, so it needn't be nearer the real one than the gap without."], "values": {"sites": {"Ba1": {"Vzz_1e21_V_per_m2": 6.55, "asymmetry": 0.0, "isotope": "137Ba", "quadrupole_coupling_size_MHz": 37.4, "highest_NQR_line_MHz": 18.7}, "Ba2": {"Vzz_1e21_V_per_m2": -2.53, "asymmetry": 0.0, "isotope": "137Ba", "quadrupole_coupling_size_MHz": 14.4, "highest_NQR_line_MHz": 7.22}, "Bi": {"Vzz_1e21_V_per_m2": -0.42, "asymmetry": 0.0, "Vzz_axis": "along c (towards a neighbouring Ba)", "isotope": "209Bi", "quadrupole_coupling_size_MHz": 4.31, "highest_NQR_line_MHz": 0.719}}}, "structure": {"cell": {"a": 5.972, "c": 7.439}, "sites": [["Ba", "1a", 0, 0, 0], ["Ba", "2d", "1/3", "2/3", 0.304], ["Bi", "2d", "1/3", "2/3", 0.7883]], "relaxed_in": "r²SCAN+rVV10", "starting_structure": "a calculated one from the Alexandria database"}, "ground_state": {"method": "r²SCAN+rVV10", "program": "dft", "energy_above_hull_meV_per_atom": 21, "magnetic_order": "none"}, "notes_on_the_results": {"notes": ["By Löwdin's projections, Bi's p orbital along the axis of Vzz holds 1.33 electrons, and the two across it 1.32 each on average. These counts move charge from anions to cations, so they compare only between sites with like neighbours, and to about 0.03 electron. In our tests an imbalance of under 0.2 electron followed the gradient poorly.", "The remaining notes are on the crystal's structure and ground state.", "The crystal's relaxation began in space group C2/m with 15 atoms in the primitive cell, and ended within 0.03 Å of the higher symmetry of space group P-3m1.", "The crystal lies 21 meV per atom above another structure of this formula, one built by analogy with a form of Ba₃P₂, in space group I-42d."]}, "run_times": {"this_property": ["r²SCAN+rVV10 single point with electric field gradients (5 atoms, 240 k-points, 800 eV cutoff): 44 s on 4 vCPUs (AMD EPYC).", "r²SCAN+rVV10 single point (5 atoms, 240 k-points): 16 s on 4 vCPUs (AMD EPYC).", "Together these used 4.0 vCPU-minutes."]}}